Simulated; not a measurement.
{"title": "A matched pair for the selective deposition of In₂O₃: InMe₃, with aniline as the inhibitor, on Mo(110) and on HfO₂", "precursor": "InMe₃ [trimethylindium]", "inhibitor": "aniline", "co-reactant": "H₂O [water]", "series": ["Selective deposition: each precursor, after aniline, on two surfaces. The first is bare Mo(110), and the second is amorphous HfO₂ with 6.7 OH per nm²"], "method": "Plane-wave PAW DFT, on periodic slabs. Learned potentials quenched any glass and proposed the poses and paths, and r²SCAN+rVV10 refined the lowest, so it gives the structures, bond lengths and charges. The other functionals' energies are single points on those structures, with hybrids only where the slab has a gap. A lower pose or path may exist, and only a few sorts of first reaction were searched. On a layer those were up to three sorts at what is left of the surface, and one attack on the inhibitor.", "known_errors": "Such calculations failed our test of whether they predict a measured selectivity. A kinetic rule, which we fixed beforehand, turned their energies into a call of growth on one surface, on the other, or with no selectivity. It was right for 22 of 50 published cases (44%), where always saying “no selectivity” is right for 25. Of the 25 selective cases it got 6 and had 3 backwards, and it called 9 of the other 25 selective. Where all the functionals agreed it was right for 19 of 38. On 24 further cases it got 11, as does that same guess. This tests the slabs, the energies and that rule together, and says nothing of any one energy's accuracy. The simpler comparisons of rates that are given here weren't tested themselves, and neither they nor the methods' agreement should be read as a forecast of whether or where a film grows. Each surface is one small, ideal patch, which is taken to stay as it is. A rate is that of the most reactive site that was found, however scarce, so a face with few such sites can seem as reactive as one with many. Steps, grain boundaries, dirt, later reactions, the precursor's decomposition in the gas and the growth of nuclei are left out, so a ratio of first steps' rates isn't a film's selectivity. This method's transition states missed our check against measurements: r²SCAN+rVV10 put 18 of 19, mostly of small molecules on silicon and metals, lower against the gas than experiments do, and was off by 0.38 eV on average (76% of their mean size, or 3.7 decades in a rate at 250 °C), and rev-vdW-DF2 by 0.30 eV (59%). A second check judged r²SCAN+rVV10's mean errors by pass marks that we fixed beforehand. Its measurements are mostly of small molecules, and its desorptions mostly of weakly bound ones, near 200 K. The 55 free-energy barriers to desorption from metals were 22% off, mostly too high, which passes, but is no better than guessing one value for all (rev-vdW-DF2 was 30% off, mostly too low, and misses). Without Au and Ag r²SCAN+rVV10's error is 32%, which would miss. The 31 on bare oxides and graphite were 18% off, which passes (rev-vdW-DF2 was 29% off, and misses). The 20 prefactors of desorption were 1.5 decades off, mostly too high, which only just passes, but is no better than guessing one value for all. The 16 free-energy barriers to a first reaction on metals were 26% off, mostly too low, which misses (rev-vdW-DF2 was 26% off, mostly too low, and misses). The 14 free-energy barriers to a layer's decomposition on metals were 51% off, mostly too high, which misses, and is no better than guessing one value for all (rev-vdW-DF2 was 50% off, and misses). The worst was four times too high, in a perfect layer that left its fragments no free site, and 3 more layers gave no value. The 10 chances that a precursor reacts at a collision were 4.2 decades off, too high in 8, which misses, and is no better than guessing one value for all (rev-vdW-DF2 was 4.0 decades off, too high in 8, and misses). About half of those references are our estimates from the dose that saturates a face, whereas the calculation is for its best site. The 12 chances that H₂ or CH₄ reacts at a collision with a metal were 1.6 decades off, too high in 12, which passes (rev-vdW-DF2 was 1.0 decades off, too high in 10, and passes). The 43 full layers' densities were 27% off, which misses. On metals the outcome was right for 42 of 43 molecules that react on heating, and 18 of 27 that leave whole, which misses. Another 5 of its slowest cases hadn't ended. No rate was checked for a precursor of Mo, Ru or Hf, on a native oxide, or for any precursor on a layer.", "definitions": "Energies are electronic ones, in eV, with no zero-point term. A binding energy, a top and a reaction energy count from the surface and the molecule apart, and are negative where they lie lower. A reaction's top is its highest saddle, or what stands in for one, and its products may lie higher still. Its barrier is that top above the whole molecule's bound state, as it's given. No barrier was searched between that state and the gas or a path's start, so the desorption barrier is taken as the binding's size. A reaction's values are those of the site where its path was followed, and its product may lie lower at another. A table of the fastest reaction's rates takes each method's own fastest at each temperature. But on a layer each reaction's way in from the gas was followed too, and gives the top where it's the harder step. A layer's loss counts from the intact layer, with any co-reactant apart. It's that of one of the better-held molecules, so a weaker one may go sooner, and the last ones later. A method that has no value for it is given r²SCAN+rVV10's in the fates. Those and the uptakes are a freshly dosed layer's, before any co-reactant. A star marks what is bound to the surface, and ·H a molecule or ligand that has taken up a hydrogen.", "rates": {"about": "Rates are by transition-state theory, from each named method's energies on r²SCAN+rVV10's structures, with a value for each temperature. The spread is the range of the methods' logarithms. rev-vdW-DF2 and optB88-vdW are close kin, so their agreement shows little. Gases are ideal, with their translation, rigid rotation, symmetry number and spin. Calculated vibrations are r²SCAN+rVV10's harmonic ones, of the whole molecule and of the surface's light atoms that it engages. A small imaginary one counts as real, and any under 50 cm⁻¹ is raised to that. Estimated vibrations come from a rule of ours, which turns a gas's rigid motions into soft vibrations and is fitted to calculated ones, so their prefactors are only typical ones. On 919 calculated states, most of them outside that fit, it misses the free energy's thermal part by 12% on average (about 13-fold in a rate at 280 °C), and by far more with bulky ligands, so it's shifted to match a like calculated state where there is one. For a bulky precursor that is bonded or reacting on an insulator's layer, that shift instead comes from fits of ours to how tightly its structure is held, made on about 4,000 calculated states. With each face left out in turn, they miss those states' thermal part by 5% on average (about threefold in a rate at 250 °C). They're less sure in the most crowded states, and at a top that is no saddle. On a conductor's layer the same fits are used, and are less sure, since they were made on insulators. They're corrected there by half of their mean miss on the clean face, for that precursor or else for others. Every site is taken to cover 0.2 nm², to match the calculated one, to ignore its neighbours and to trap each molecule that strikes it while it's empty. Desorption follows from that by detailed balance. “At once” marks a constant over kT/h, about 10¹³ s⁻¹, where this theory fails and no spread is given. A reaction's rate is how fast an unreacted site is converted for good, if that were its only reaction. A product can fall back until its by-product leaves, or until a further step uses it up, which is assumed to take a second. Only the time that a site spends unreacted is counted, so a rate can exceed that step's. A reaction with no barrier, whose product lies below the bound molecule, is taken straight from the gas, with no wait as that molecule, so its rate is an upper limit. A layer's group that leaves as a molecule counts as lost only once it's in the gas. An H atom that splits off an arriving molecule on a metal is assumed not to return. The rate includes the wait for a molecule, so it can't exceed the collisions, and methods that all reach that limit may still differ on the barrier. Tunnelling, other conformers and a weakly bound molecule's free gliding are left out, so the spread isn't the whole error. These are single steps on an ideal face, and not rates of growth.", "celsius": [150, 250, 350], "pressures_Pa": {"precursor": 10, "inhibitor": 100, "co-reactant": 100}}, "surfaces": {"Mo(110)": {"is": "bare Mo(110)", "work_function_eV": {"r²SCAN+rVV10": 4.74}}, "HfO₂": {"is": "amorphous HfO₂ with 6.7 OH per nm²", "note": "This is one patch of 1.2 nm² of one glass, whose sites differ from each other and from other patches'.", "slab's_band_edges_from_the_vacuum_eV": {"r²SCAN+rVV10": {"highest_filled": -5.69, "lowest_empty": -1.4}, "HSE06-D3(BJ)": {"highest_filled": -6.39, "lowest_empty": -1.07}}}}, "precursor_on_the_clean_surfaces": {"HfO₂": {"cell": "1.19 nm², 105 atoms before the gas, 1×1 k-points and 540 eV", "whole_molecule": {"held_by": "1 bond between its In and the face's O", "shortest_distances_Å": {"its In to the face's O": 2.34}, "bader_charge_of_the_bound_molecule_e": -0.05, "binding_energy_eV": {"r²SCAN+rVV10": -1.26, "rev-vdW-DF2": -0.95, "optB88-vdW": -1.16, "HSE06-D3(BJ)": -1.37, "ωB97M-V": -1.26, "spread": "0.42 eV (33%)"}, "vibrations": "calculated", "desorption": {"log10_prefactor_per_second_at_250_C": 18.3, "log10_rate_constant_per_second": {"r²SCAN+rVV10": [4.5, 7.1, 8.9], "rev-vdW-DF2": [8.1, 10.1, 11.4], "optB88-vdW": [5.7, 8.1, 9.7], "HSE06-D3(BJ)": [3.1, 6.0, 8.0], "ωB97M-V": [4.5, 7.2, 8.9], "spread": [5.0, 4.1, 3.4]}}}, "fastest_reaction_by_r²SCAN+rVV10_at_250_C": {"equation": "O–H* + InMe₃ → O–InMe₂* + CH₄", "sort": "exchange of its Me with the face's O–H", "lengths_at_its_top_Å": {"O–H, parting": 1.23, "In–C, parting": 2.45, "H–C, forming": 1.4, "In–O, forming": 2.2}, "barrier_eV": {"r²SCAN+rVV10": 0.43, "rev-vdW-DF2": 0.4, "optB88-vdW": 0.42, "HSE06-D3(BJ)": 0.54, "ωB97M-V": 0.67, "spread": "0.27 eV (63%)"}, "top_eV": {"r²SCAN+rVV10": -0.82, "rev-vdW-DF2": -0.56, "optB88-vdW": -0.74, "HSE06-D3(BJ)": -0.84, "ωB97M-V": -0.59, "spread": "0.28 eV (34%)"}, "reaction_energy_with_the_by_product_in_the_gas_eV": {"r²SCAN+rVV10": -1.91, "rev-vdW-DF2": -1.68, "optB88-vdW": -1.85, "HSE06-D3(BJ)": -1.9, "ωB97M-V": -1.8, "spread": "0.23 eV (12%)"}, "desorption_barrier_of_the_by_product_eV": {"r²SCAN+rVV10": 0.12, "rev-vdW-DF2": 0.08, "optB88-vdW": 0.14, "HSE06-D3(BJ)": 0.13, "ωB97M-V": 0.12, "spread": "0.06 eV (50%)"}, "vibrations": "calculated", "log10_prefactor_per_second_at_250_C": 12.5}, "log10_rate_of_the_fastest_reaction_per_site_per_second": {"r²SCAN+rVV10": [4.3, 4.3, 4.2], "rev-vdW-DF2": [4.3, 3.8, 3.0], "optB88-vdW": [4.3, 4.2, 4.0], "HSE06-D3(BJ)": [4.3, 4.3, 4.2], "ωB97M-V": [4.3, 3.9, 3.2], "spread": [0.0, 0.5, 1.2]}, "other_reactions": [{"equation": "InMe₃ → InMe₂* + Me*", "doubts": ["Some of these results are doubtful; see the notes after them."], "r²SCAN+rVV10": {"reaction_energy_eV": -1.05}, "notes_on_the_results": {"doubts": ["At 250 °C its product mostly falls back.", "Its saddle is very loose, or another motion's."]}}]}}, "inhibitor_on_the_clean_surfaces": {"Mo(110)": {"cell": "1.12 nm², 64 atoms before the gas, 3×3 k-points and 510 eV", "whole_molecule": {"held_by": "10 bonds between its C and the face's Mo and 1 bond between its N and the face's Mo", "shortest_distances_Å": {"its C to the face's Mo": 2.2, "its N to the face's Mo": 2.3}, "its_most_stretched_bond": "C–C, by 5%", "bader_charge_of_the_bound_molecule_e": -0.97, "binding_energy_eV": {"r²SCAN+rVV10": -3.47, "rev-vdW-DF2": -3.16, "optB88-vdW": -2.94, "spread": "0.53 eV (15%)"}, "vibrations": "calculated", "desorption": {"log10_prefactor_per_second_at_250_C": 19.2, "log10_rate_constant_per_second": {"r²SCAN+rVV10": [-22.3, -14.3, -9.0], "rev-vdW-DF2": [-18.6, -11.3, -6.4], "optB88-vdW": [-16.0, -9.2, -4.7], "spread": [6.3, 5.1, 4.3]}}}, "fastest_reaction_by_r²SCAN+rVV10_at_250_C": {"equation": "aniline → NHPh* + H*, by N–H scission", "doubts": ["Some of these results are doubtful; see the notes after them."], "sort": "scission of its N–H bond", "lengths_at_its_top_Å": {"N–H, parting": 1.4}, "bader_charge_of_the_gas's_atoms_at_its_end_e": -1.69, "barrier_eV": {"r²SCAN+rVV10": 0.92, "rev-vdW-DF2": 0.9, "optB88-vdW": 0.92, "spread": "0.02 eV (2%)"}, "top_eV": {"r²SCAN+rVV10": -2.55, "rev-vdW-DF2": -2.26, "optB88-vdW": -2.02, "spread": "0.53 eV (21%)"}, "reaction_energy_eV": {"r²SCAN+rVV10": -3.72, "rev-vdW-DF2": -3.34, "optB88-vdW": -3.16, "spread": "0.56 eV (15%)"}, "vibrations": "calculated", "log10_prefactor_per_second_at_250_C": 13.4, "notes_on_the_results": {"doubts": ["By r²SCAN+rVV10 at 250 °C its H could return within a second, so its rate holds only if that H is carried off.", "Its reaction energy is that of a lower form of the product, to which no way was calculated."]}}, "log10_rate_of_the_fastest_reaction_per_site_per_second": {"r²SCAN+rVV10": [4.4, 5.3, 5.3], "rev-vdW-DF2": [4.6, 5.3, 5.3], "optB88-vdW": [4.4, 5.3, 5.3], "spread": [0.2, 0.0, 0.0]}, "other_reactions": [{"equation": "aniline → C₆H₆N* + H*, by C–H scission", "r²SCAN+rVV10": {"reaction_energy_eV": -3.48}}]}, "HfO₂": {"cell": "1.19 nm², 105 atoms before the gas, 1×1 k-points and 540 eV", "whole_molecule": {"held_by": "1 bond between its N and the face's Hf and 1 hydrogen bond between its H and the face's O", "shortest_distances_Å": {"its N to the face's Hf": 2.45, "its H to the face's O": 1.93}, "bader_charge_of_the_bound_molecule_e": 0.05, "binding_energy_eV": {"r²SCAN+rVV10": -1.4, "rev-vdW-DF2": -1.18, "optB88-vdW": -1.42, "HSE06-D3(BJ)": -1.54}, "vibrations": "calculated", "desorption": {"log10_prefactor_per_second_at_250_C": 18.3, "log10_rate_constant_per_second": {"r²SCAN+rVV10": [3.1, 6.0, 8.0], "rev-vdW-DF2": [5.7, 8.1, 9.7], "optB88-vdW": [2.8, 5.8, 7.8], "HSE06-D3(BJ)": [1.4, 4.7, 6.9], "ωB97M-V": [1.9, 5.1, 7.2], "spread": [4.3, 3.4, 2.8]}}}, "fastest_reaction_by_r²SCAN+rVV10_at_250_C": {"equation": "OH* + aniline → NHPh* + H₂O", "sort": "condensation of its N–H with the face's O–H group", "lengths_at_its_top_Å": {"N–H, parting": 1.44, "H–O, forming": 1.11, "Hf–N, forming": 2.28}, "barrier_eV": {"r²SCAN+rVV10": 1.07, "rev-vdW-DF2": 1.0, "optB88-vdW": 1.08, "HSE06-D3(BJ)": 1.08, "ωB97M-V": 1.2, "spread": "0.20 eV (19%)"}, "top_eV": {"r²SCAN+rVV10": -0.33, "rev-vdW-DF2": -0.18, "optB88-vdW": -0.34, "HSE06-D3(BJ)": -0.45, "ωB97M-V": -0.29, "spread": "0.27 eV (82%)"}, "reaction_energy_with_the_by_product_in_the_gas_eV": {"r²SCAN+rVV10": 0.28, "rev-vdW-DF2": 0.39, "optB88-vdW": 0.29, "HSE06-D3(BJ)": 0.1, "ωB97M-V": 0.25, "spread": "0.29 eV (104%)"}, "desorption_barrier_of_the_by_product_eV": {"r²SCAN+rVV10": 0.63, "rev-vdW-DF2": 0.58, "optB88-vdW": 0.65, "HSE06-D3(BJ)": 0.58, "ωB97M-V": 0.6, "spread": "0.07 eV (11%)"}, "vibrations": "calculated", "log10_prefactor_per_second_at_250_C": 13.2}, "log10_rate_of_the_fastest_reaction_per_site_per_second": {"rev-vdW-DF2": [-0.7, 0.3, 0.8], "optB88-vdW": [-1.9, 1.1], "HSE06-D3(BJ)": [-0.9, 2.4, 3.2], "ωB97M-V": [-2.3, 1.2, 2.0]}, "other_reactions": [{"equation": "aniline → aniline*, which only swaps a proton with the face", "doubts": ["Some of these results are doubtful; see the notes after them."], "r²SCAN+rVV10": {"reaction_energy_eV": -1.37}, "notes_on_the_results": {"doubts": ["At 250 °C its product mostly falls back.", "Its saddle is very loose, or another motion's.", "Bonds other than its own changed too, and the energies include that.", "Its product is the whole molecule again, so its energy is no scission's, and its rate is only that of the swap."]}}]}}, "inhibitor_layers": {"Mo(110)": {"form": "a layer of C₆H₆N from aniline, held by N–Mo and C–Mo bonds (aniline → C₆H₆N* + ½ H₂)", "molecules_in_the_cell": 4, "molecules_per_nm2": 2.6, "height_Å": 2.8, "bonds_to_the_face": {"N–Mo": {"for_each_molecule": 2.2, "mean_Å": 2.29}, "C–Mo": {"for_each_molecule": 9.5, "mean_Å": 2.43}}, "share_of_the_face_hidden_from_above": 0.93, "widest_opening_from_above_Å": 1.1, "widest_opening_with_one_missing_Å": 4.7, "energy_of_adding_the_first_eV": {"r²SCAN+rVV10": -3.3, "rev-vdW-DF2": -3.06, "optB88-vdW": -2.84, "spread": "0.46 eV (14%)"}, "loss_by_H₂O": {"equation": "C₆H₆N* + H₂O → aniline + OH*", "doubts": ["Some of these results are doubtful; see the notes after them."], "top_eV": {"r²SCAN+rVV10": 0.91, "rev-vdW-DF2": 1.06, "optB88-vdW": 1.07, "spread": "0.16 eV (18%)"}, "note": "In r²SCAN+rVV10 its top is crossed far faster than this, and the rate is set by the escape of what leaves.", "reaction_energy_with_the_by_product_adsorbed_eV": {"r²SCAN+rVV10": 0.42, "rev-vdW-DF2": 0.57, "optB88-vdW": 0.59, "spread": "0.17 eV (40%)"}, "reaction_energy_with_the_by_product_in_the_gas_eV": {"r²SCAN+rVV10": 2.07, "rev-vdW-DF2": 1.86, "optB88-vdW": 1.59, "spread": "0.48 eV (23%)"}, "the_same_with_the_product_settled_to_a_lower_form_which_the_rates_do_not_use_eV": {"r²SCAN+rVV10": 1.45, "rev-vdW-DF2": 1.27, "optB88-vdW": 1.01, "spread": "0.44 eV (30%)"}, "vibrations": "calculated", "notes_on_the_results": {"doubts": ["The layer is crowded, in that its weakest molecule gains 0.5 eV less than a lone one in r²SCAN+rVV10. Any one molecule's loss can relieve that, so a fast loss may only thin the layer."]}}}, "HfO₂": {"form": "a layer of C₆H₆N from aniline, held by N–Hf bonds, in place of some of the face's OH (aniline + OH* → C₆H₆N* + H₂O)", "molecules_in_the_cell": 5, "molecules_per_nm2": 4.2, "height_Å": 4.2, "bonds_to_the_face": {"N–Hf": {"for_each_molecule": 1.6, "mean_Å": 2.26}}, "share_of_the_face_hidden_from_above": 0.95, "widest_opening_from_above_Å": 1.2, "widest_opening_with_one_missing_Å": 2.3, "face's_protons_left_in_the_cell": {"O–H": 3}, "energy_of_adding_the_first_eV": {"r²SCAN+rVV10": 0.23, "rev-vdW-DF2": 0.34, "optB88-vdW": 0.24, "HSE06-D3(BJ)": 0.04, "ωB97M-V": 0.19, "spread": "0.30 eV (130%)"}, "loss_by_heat": {"equation": "C₆H₆N* + H* → aniline", "doubts": ["Some of these results are doubtful; see the notes after them."], "top_eV": {"r²SCAN+rVV10": 0.67, "rev-vdW-DF2": 0.63, "optB88-vdW": 0.62, "HSE06-D3(BJ)": 0.66, "ωB97M-V": 0.67, "spread": "0.05 eV (7%)"}, "reaction_energy_with_the_by_product_in_the_gas_eV": {"r²SCAN+rVV10": 1.11, "rev-vdW-DF2": 0.84, "optB88-vdW": 1.06, "HSE06-D3(BJ)": 1.26, "ωB97M-V": 1.13, "spread": "0.42 eV (38%)"}, "vibrations": "calculated and estimated", "log10_rate_per_molecule_per_second": {"r²SCAN+rVV10": [4.8, 6.9], "rev-vdW-DF2": [4.3, 6.7, 8.0], "optB88-vdW": [0.9, 4.2, 6.4], "HSE06-D3(BJ)": [0.2, 3.6, 5.9], "ωB97M-V": [0.3, 3.7, 6.0]}, "notes_on_the_results": {"doubts": ["A stretch of its way has no located saddle, and a higher one may lie there.", "Its top has no imaginary vibration among the atoms that were moved, so it's very flat, or needs more of the face to move.", "The layer is crowded, in that its weakest molecule gains 0.5 eV less than a lone one in r²SCAN+rVV10. Any one molecule's loss can relieve that, so a fast loss may only thin the layer."]}}, "loss_by_H₂O": {"equation": "C₆H₆N* + H₂O → aniline + OH*", "doubts": ["Some of these results are doubtful; see the notes after them."], "top_eV": {"r²SCAN+rVV10": -0.38, "rev-vdW-DF2": -0.27, "optB88-vdW": -0.34, "HSE06-D3(BJ)": -0.22, "ωB97M-V": -0.27, "spread": "0.16 eV (42%)"}, "reaction_energy_with_the_by_product_in_the_gas_eV": {"r²SCAN+rVV10": -0.2, "rev-vdW-DF2": -0.23, "optB88-vdW": -0.03, "HSE06-D3(BJ)": 0.04, "ωB97M-V": -0.04, "spread": "0.27 eV (135%)"}, "vibrations": "calculated", "notes_on_the_results": {"doubts": ["A stretch of its way has no located saddle, and a higher one may lie there.", "One of its bonds parts where no saddle was located, so its saddle is that of another stage.", "The layer is crowded, in that its weakest molecule gains 0.5 eV less than a lone one in r²SCAN+rVV10. Any one molecule's loss can relieve that, so a fast loss may only thin the layer."]}}, "notes_on_the_results": {"doubts": ["At 200 °C, with the inhibitor at 100 Pa and what it gives off at 0.1 Pa, this layer's free energy is about 1.2 eV a cell above that of the clean face, by r²SCAN+rVV10 and a lone molecule's thermal terms. So it would fill only with more of the inhibitor, or less of that gas."]}}}, "precursor_on_a_full_layer": {"Mo(110)": {"cell": "1.54 nm², with 140 atoms in the slab and its layer, 2×2 k-points and a cutoff of 510 eV", "whole_molecule": {"held_by": "no bond or hydrogen bond, going by distances", "shortest_distances_Å": {"its In to an inhibitor's C": 2.78}, "height_of_its_In_above_the_undisturbed_layer's_highest_heavy_atom_Å": 2.6, "bader_charge_of_the_bound_molecule_e": -0.05, "binding_energy_eV": {"r²SCAN+rVV10": -0.81, "rev-vdW-DF2": -0.66, "optB88-vdW": -0.83, "spread": "0.17 eV (21%)"}, "vibrations": "estimated", "desorption": {"log10_prefactor_per_second_at_250_C": 16.3, "log10_rate_constant_per_second": {"r²SCAN+rVV10": [8.0, 9.6, 10.7], "rev-vdW-DF2": [9.7, 11.0, 11.9], "optB88-vdW": [7.7, 9.4, 10.5], "spread": [2.0, 1.6, 1.4]}}}, "fastest_reaction_by_r²SCAN+rVV10_at_250_C": {"equation": "[C₆H₅N]H* + InMe₃ → [C₆H₅N]InMe₂* + CH₄, where the inhibitor's group is in square brackets", "sort": "an attack at the inhibitor's own N–H", "lengths_at_its_top_Å": {"N–H, parting": 1.35, "In–C, parting": 2.45, "H–C, forming": 1.46, "In–N, forming": 2.33}, "barrier_eV": {"r²SCAN+rVV10": 1.42, "rev-vdW-DF2": 1.45}, "top_eV": {"r²SCAN+rVV10": 0.61, "rev-vdW-DF2": 0.79, "optB88-vdW": 0.67, "spread": "0.18 eV (30%)"}, "reaction_energy_with_the_by_product_in_the_gas_eV": {"r²SCAN+rVV10": -0.81, "rev-vdW-DF2": -0.68, "optB88-vdW": -0.8, "spread": "0.13 eV (16%)"}, "desorption_barrier_of_the_by_product_eV": {"r²SCAN+rVV10": 0.19, "rev-vdW-DF2": 0.16, "optB88-vdW": 0.22, "spread": "0.06 eV (32%)"}, "vibrations": "estimated", "log10_prefactor_per_second_at_250_C": 10.6}, "log10_rate_of_the_fastest_reaction_per_site_per_second": {"r²SCAN+rVV10": [-7.6, -6.5, -5.7], "rev-vdW-DF2": [-9.7, -8.2, -7.1], "optB88-vdW": [-8.2, -7.0, -6.1], "spread": [2.1, 1.4]}, "other_reactions": [{"equation": "InMe₃ → InMe₂* + Me*", "doubts": ["Some of these results are doubtful; see the notes after them."], "r²SCAN+rVV10": {"reaction_energy_eV": 1.05}, "notes_on_the_results": {"doubts": ["At 250 °C its product mostly falls back.", "Its saddle wasn't followed down to the reactants and the products."]}}]}, "HfO₂": {"note": "These take the layer as given, though r²SCAN+rVV10 doesn't show it to stay at 150 or 250 or 350 °C.", "cell": "1.19 nm², with 160 atoms in the slab and its layer, 1×1 k-points and a cutoff of 540 eV", "not_searched": ["The clean face's reaction InMe₃ → InMe₂* + Me* wasn't searched here."], "whole_molecule": {"held_by": "no bond or hydrogen bond, going by distances", "shortest_distances_Å": {"its In to an inhibitor's C": 2.92}, "height_of_its_In_above_the_undisturbed_layer's_highest_heavy_atom_Å": -0.2, "bader_charge_of_the_bound_molecule_e": -0.04, "binding_energy_eV": {"r²SCAN+rVV10": -0.67, "rev-vdW-DF2": -0.53, "optB88-vdW": -0.74, "HSE06-D3(BJ)": -0.68, "ωB97M-V": -0.72, "spread": "0.21 eV (31%)"}, "vibrations": "estimated", "desorption": {"log10_prefactor_per_second_at_250_C": 16.3, "log10_rate_constant_per_second": {"r²SCAN+rVV10": [9.7, 11.0, 11.8], "rev-vdW-DF2": [11.3, 12.3, 12.9], "optB88-vdW": [8.8, 10.3, 11.2], "HSE06-D3(BJ)": [9.5, 10.8, 11.7], "ωB97M-V": [9.0, 10.4, 11.4], "spread": [2.5, 2.0]}}}, "fastest_reaction_by_r²SCAN+rVV10_at_250_C": {"equation": "O–H* + InMe₃ → O–InMe₂* + CH₄", "doubts": ["Some of these results are doubtful; see the notes after them."], "sort": "exchange of its Me with the face's O–H", "lengths_at_its_top_Å": {"O–H, parting": 1.22, "In–C, parting": 2.39, "H–C, forming": 1.46, "In–O, forming": 3.3}, "barrier_eV": {"r²SCAN+rVV10": 1.38, "rev-vdW-DF2": 1.51, "optB88-vdW": 1.47, "HSE06-D3(BJ)": 1.59, "ωB97M-V": 1.54, "spread": "0.21 eV (15%)"}, "top_eV": {"r²SCAN+rVV10": 0.71, "rev-vdW-DF2": 0.97, "optB88-vdW": 0.72, "HSE06-D3(BJ)": 0.9, "ωB97M-V": 0.82, "spread": "0.26 eV (37%)"}, "reaction_energy_with_the_by_product_in_the_gas_eV": {"r²SCAN+rVV10": -1.61, "optB88-vdW": -1.53, "ωB97M-V": -1.58}, "desorption_barrier_of_the_by_product_eV": "The products lie under 0.1 eV higher apart than where the path ended, which may be a strained state.", "vibrations": "calculated and estimated", "log10_prefactor_per_second_at_250_C": 9.2, "notes_on_the_results": {"doubts": ["Other bonds changed too, or an inhibitor was pushed up, and the energies include that."]}}, "log10_rate_of_the_fastest_reaction_per_site_per_second": {"r²SCAN+rVV10": [-11.6, -10.0, -8.9], "rev-vdW-DF2": [-14.7, -12.5, -11.0], "optB88-vdW": [-11.7, -10.1, -9.0], "HSE06-D3(BJ)": [-13.9, -11.8, -10.4], "ωB97M-V": [-12.9, -11.0, -9.7], "spread": [3.1, 2.5, 2.1]}, "other_reactions": [{"equation": "[C₆H₆N]* + InMe₃ → Me* + [C₆H₆N]InMe₂, where the inhibitor's group is in square brackets", "r²SCAN+rVV10": {"reaction_energy_with_the_by_product_in_the_gas_eV": 0.81}}]}}, "precursor_on_a_layer_with_one_molecule_missing": {"Mo(110)": {"cell": "1.54 nm², with 127 atoms in the slab and its layer, 2×2 k-points and a cutoff of 510 eV", "not_searched": ["No further reaction was searched, since in the learned potential the precursor reacts freely with the face itself."], "whole_molecule": {"held_by": "bonding of its In to the face's Mo and bonding of its C to the face's Mo", "shortest_distances_Å": {"its C to the face's Mo": 2.3, "its In to the face's Mo": 2.93}, "height_of_its_In_above_the_undisturbed_layer's_highest_heavy_atom_Å": 0.1, "bader_charge_of_the_bound_molecule_e": -0.62, "binding_energy_eV": {"r²SCAN+rVV10": -2.16, "rev-vdW-DF2": -1.87, "optB88-vdW": -1.95, "spread": "0.29 eV (13%)"}, "vibrations": "estimated", "desorption": {"log10_prefactor_per_second_at_250_C": 19.0, "log10_rate_constant_per_second": {"r²SCAN+rVV10": [-6.3, -1.4, 1.8], "rev-vdW-DF2": [-2.8, 1.4, 4.2], "optB88-vdW": [-3.9, 0.5, 3.5], "spread": [3.5, 2.8, 2.4]}}}, "fastest_reaction_by_r²SCAN+rVV10_at_250_C": {"equation": "InMe₃ → InMe₂* + Me*, where the product has changes beyond this equation (1 more CH₃ parted from the In)", "doubts": ["Some of these results are doubtful; see the notes after them."], "sort": "scission of its In–Me bond", "reaction_energy_eV": {"r²SCAN+rVV10": -3.51, "rev-vdW-DF2": -3.17, "optB88-vdW": -3.11, "spread": "0.40 eV (11%)"}, "vibrations": "estimated", "notes_on_the_results": {"doubts": ["No barrier was found on the path to its product, so its rate is an upper limit.", "That nothing hinders its way from the gas is the learned potential's finding alone.", "Other bonds changed too, or an inhibitor was pushed up, and the energies include that."]}}, "log10_rate_of_the_fastest_reaction_per_site_per_second": {"r²SCAN+rVV10": [4.3, 4.3, 4.2], "rev-vdW-DF2": [4.3, 4.3, 4.2], "optB88-vdW": [4.3, 4.3, 4.2], "spread": [0.0, 0.0, 0.0]}, "other_reactions": [{"equation": "InMe₃ → its products* (In–C parted)", "doubts": ["Some of these results are doubtful; see the notes after them."], "r²SCAN+rVV10": {"reaction_energy_eV": -3.51}, "notes_on_the_results": {"doubts": ["No barrier was found.", "That nothing hinders its way from the gas is the learned potential's finding alone."]}}]}, "HfO₂": {"note": "These take the layer as given, though r²SCAN+rVV10 doesn't show it to stay at 150 or 250 or 350 °C.", "cell": "1.19 nm², with 149 atoms in the slab and its layer, 1×1 k-points and a cutoff of 540 eV", "not_searched": ["The clean face's reaction InMe₃ → InMe₂* + Me* wasn't searched here."], "whole_molecule": {"held_by": "no bond or hydrogen bond, going by distances", "shortest_distances_Å": {"its In to an inhibitor's C": 2.91}, "height_of_its_In_above_the_undisturbed_layer's_highest_heavy_atom_Å": -1.2, "bader_charge_of_the_bound_molecule_e": -0.03, "binding_energy_eV": {"r²SCAN+rVV10": -0.81, "rev-vdW-DF2": -0.62, "optB88-vdW": -0.88, "HSE06-D3(BJ)": -0.83, "ωB97M-V": -0.88, "spread": "0.26 eV (32%)"}, "vibrations": "estimated", "desorption": {"log10_prefactor_per_second_at_250_C": 16.3, "log10_rate_constant_per_second": {"r²SCAN+rVV10": [8.0, 9.6, 10.7], "rev-vdW-DF2": [10.2, 11.4, 12.2], "optB88-vdW": [7.2, 8.9, 10.1], "HSE06-D3(BJ)": [7.7, 9.4, 10.5], "ωB97M-V": [7.2, 9.0, 10.1], "spread": [3.0, 2.5, 2.1]}}}, "fastest_reaction_by_r²SCAN+rVV10_at_250_C": {"equation": "O–H* + InMe₃ → O–InMe₂* + CH₄", "sort": "exchange of its Me with the face's O–H", "lengths_at_its_top_Å": {"O–H, parting": 1.19, "In–C, parting": 2.38, "H–C, forming": 1.45, "In–O, forming": 2.3}, "barrier_eV": {"r²SCAN+rVV10": 0.37, "rev-vdW-DF2": 0.51, "optB88-vdW": 0.51, "HSE06-D3(BJ)": 0.47, "ωB97M-V": 0.51, "spread": "0.14 eV (38%)"}, "top_eV": {"r²SCAN+rVV10": -0.44, "rev-vdW-DF2": -0.11, "optB88-vdW": -0.37, "HSE06-D3(BJ)": -0.36, "ωB97M-V": -0.37, "spread": "0.33 eV (75%)"}, "reaction_energy_with_the_by_product_in_the_gas_eV": {"r²SCAN+rVV10": -1.96, "rev-vdW-DF2": -1.68, "optB88-vdW": -1.92, "HSE06-D3(BJ)": -1.93, "ωB97M-V": -1.98, "spread": "0.30 eV (15%)"}, "desorption_barrier_of_the_by_product_eV": {"r²SCAN+rVV10": 0.19, "rev-vdW-DF2": 0.18, "optB88-vdW": 0.25, "HSE06-D3(BJ)": 0.2, "ωB97M-V": 0.22, "spread": "0.07 eV (37%)"}, "vibrations": "calculated and estimated", "log10_prefactor_per_second_at_250_C": 9.6}, "log10_rate_of_the_fastest_reaction_per_site_per_second": {"r²SCAN+rVV10": [2.7, 1.6, 0.9], "rev-vdW-DF2": [-1.6], "optB88-vdW": [1.8, 0.9, 0.4], "HSE06-D3(BJ)": [0.8, 0.3], "ωB97M-V": [0.9, 0.3]}}}, "comparison": {"about": "These are calculated steps on ideal slabs, and no forecast of whether or where a film grows, even where the methods agree. A rule that we built on such steps called 22 of 50 published cases of selective deposition rightly (44%), where always saying “no selectivity” gets 25. What follows comes from the same states as the rates above. The precursor's uptake is how often an empty site gains it for at least a second. Where the bound molecule stays that long, every collision is assumed to count, less any that a calculated saddle before that state turns back. Otherwise it's the collisions times the chance of its likeliest reaction that leaves its central atom there. It has a range where a product can fall back or carry that atom off, or where the whole molecule, if it ignored its neighbours, would fill most sites but leaves within a second, as the further step that uses that state up takes a second or no time. Where r²SCAN+rVV10 has a by-product leave within that second, its calculated exit is the further step, and gives no range. By our own criterion the inhibitor stays where a lone molecule takes the layer's form within 100 s at 100 Pa, and then can't return to the gas within a second. A form that loses an H to a metal, or an acidic one to a bare metallic nitride's N or a metal's adsorbed O (whose hop to the metal is assumed), stays instead unless it's over 0.2 eV uphill in free energy, with that H adsorbed or gone as H₂ at 0.1 Pa, and always where we lack the H's energy. The layer is then taken to be complete, unless heat removes one of its molecules, or takes one over the top of a scission on a metal (other than a β hydrogen's), within a second, which may only thin it, and the precursor then has no rate. Nor has it where a form that wouldn't last crosses such a top, or loses one of two fragments other than H, sooner than it returns to the gas. Otherwise, where no form stays the surface is taken to be clean, though a few molecules may still break there, and where only another form does, whose layer wasn't calculated, the precursor has no rate. A layer is full by our own cut-off on what a further molecule gains, and a missing molecule's site is as it was before the inhibitor came. Further bonds, cross-links and reactions of a molecule's leftover ligands are left out, and only a few sorts of loss were searched. A form that has given off a by-product is assumed not to return, though on a hydroxylated oxide it might, by taking a neighbouring OH's proton.", "the_inhibitor's_fate": {"Mo(110)": {"note": "These leave out its decomposition, which has no calculated rate.", "r²SCAN+rVV10": ["stays unless it decomposes", "stays unless it decomposes", "stays unless it decomposes"], "rev-vdW-DF2": ["stays unless it decomposes", "stays unless it decomposes", "stays unless it decomposes"], "optB88-vdW": ["stays unless it decomposes", "stays unless it decomposes", "stays unless it decomposes"]}, "HfO₂": {"r²SCAN+rVV10": ["thins or decomposes", "thins or decomposes", "thins or decomposes"], "rev-vdW-DF2": ["thins or decomposes", "thins or decomposes", "thins or decomposes"], "optB88-vdW": ["thins or decomposes", "thins or decomposes", "thins or decomposes"], "HSE06-D3(BJ)": ["thins or decomposes", "thins or decomposes", "thins or decomposes"], "ωB97M-V": ["reacts too slowly to stay", "thins or decomposes", "thins or decomposes"]}}, "log10_of_the_precursor's_uptake_on_Mo(110)_over_that_on_HfO₂": {"without the inhibitor": {"r²SCAN+rVV10": [0.0, 0.0, 0.0], "rev-vdW-DF2": [0.0, 0.5, 1.2], "optB88-vdW": [0.0, 0.0, 0.2], "spread": [0.0, 0.5, 1.2]}}, "at_250_C": {"the inhibitor": "By r²SCAN+rVV10, on Mo(110) the inhibitor stays unless it decomposes, and on HfO₂ it thins or decomposes. On Mo(110) no rate is given for the layer's loss by heat. On HfO₂ heat removes a better-held molecule of the layer in very roughly 10^-5 s (C₆H₆N* + H* → aniline, +1.1 eV). What that leaves can differ from the calculated gap. On HfO₂ H₂O removes a better-held molecule of the layer in very roughly 10^-4 s (C₆H₆N* + H₂O → aniline + OH*, -0.2 eV). What that leaves can differ from the calculated gap.", "without the inhibitor": "By r²SCAN+rVV10, on Mo(110) the precursor is taken up by reacting (InMe₃ → InCH₃* + CH₃* + CH₃*, in which further bonds part too), at about 10^4 s⁻¹. On Mo(110) DFT didn't search for a barrier on the way to that path's start, so the rate may be too high. On HfO₂ the precursor is taken up by reacting (O–H* + InMe₃ → O–InMe₂* + CH₄), at about 10^4 s⁻¹. Its calculated uptake is within tenfold on the two by all 3 methods. It's over 1 s⁻¹ on both by all 3 methods."}}, "run_times": {"about": "Measured hours of all the calculations that this pair draws on, most of which other records share. A card is a GPU.", "programs": ["dft", "dft", "PET-MAD-S 1.6.0", "simple-dftd3 1.7"], "r²SCAN+rVV10": {"core_hours": 1248.86}, "rev-vdW-DF2": {"core_hours": 107.94}, "optB88-vdW": {"core_hours": 119.72}, "HSE06-D3(BJ)": {"core_hours": 137.21, "card_hours": 0.14}, "ωB97M-V": {"core_hours": 288.33, "card_hours": 0.3}, "searches, and other runs": {"core_hours": 537.76, "card_hours": 0.3}}}